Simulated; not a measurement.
{"formula": "PdPt6Sn", "space_group": "P4/mmm", "property": "Bader charges", "method": {"name": "r²SCAN, with Bader's analysis of the density", "program": "our DFT code", "known_error": "In our tests on over 100 crystals, our DFT code's and VASP's mean charges of an element differed by 0.01 e in the median, and by about 0.3 e at most, in perchlorates, where our DFT code's match a calculation with all the electrons."}, "notes": ["Sites are numbered by element in the order of the structure's list, and are given only where an element's atoms differ by 0.05 e or more.", "A Bader charge is not an oxidation state: in a salt it's usually smaller, and in an alloy it also counts how the atoms share the space.", "Our own script averages the atoms' charges, and gives any maximum of the density on a bond between two like atoms of a non-metal or metalloid to those atoms.", "Electrons between the atoms, as in an electride, count as an atom's unless the density has a maximum there.", "The values leave out spin–orbit coupling."], "structure": {"cell": {"a": 3.998, "c": 7.865}, "sites": [["Pd", "1a", 0, 0, 0], ["Pt", "1c", 0.5, 0.5, 0], ["Pt", "1d", 0.5, 0.5, 0.5], ["Pt", "4i", 0, 0.5, 0.2482], ["Sn", "1b", 0, 0, 0.5]], "relaxed_in": "r²SCAN", "starting_structure": "a calculated one from the Alexandria database"}, "values": {"mean_charges_e": {"Pd": 0.16, "Pt": -0.24, "Sn": 1.3}, "charges_of_unlike_sites_e": {"Pt1": -0.1, "Pt2": -0.38, "Pt3": -0.25}, "mean_basin_volumes_Å3": {"Pd": 13.9, "Pt": 16.5, "Sn": 13.0}}, "ground_state": {"method": "r²SCAN", "program": "our DFT code", "energy_above_hull_meV_per_atom": 35, "magnetic_order": "none"}, "run_times": {"this_property": ["Our DFT code, r²SCAN single point with Bader charges (8 atoms, 810 k-points): 30 s on 4 vCPUs (AMD EPYC)."]}}